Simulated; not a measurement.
{"formula": "AgCuBr4", "space_group": "C2/c", "property": "refractive index and optical absorption", "method": {"name": "r²SCAN+rVV10 by independent particles, moved to HSE06's gap, without excitons, local fields, phonons or spin–orbit coupling", "program": "dft", "known_error": "We have no test on magnets, and in our tests on 54 other crystals with direct gaps over 1.2 eV, it missed the refractive index measured below the gap by 3% on average."}, "notes": ["HSE06 can hold up moments and open a false gap in a compound of more than divalent copper that is really a metal.", "The onsets share the error of HSE06's gap. In our tests on 44 magnetic insulators of 3d metals, HSE06 missed the measured gap, mostly an edge of absorption, by 0.7 eV on average, and was usually too wide.", "The remaining notes are on the crystal's structure and ground state.", "r²SCAN binds monovalent Cu in halides too weakly against divalent Cu and the metal, by 0.3 to 0.5 eV for each Cu atom in our tests against measurement. So it makes the real CuCl, CuBr and CuI unstable, and halides with less Cu too stable.", "A non-collinear magnetic order, of which none was calculated, may be lower.", "Without a U, the gap in r²SCAN+rVV10 of a compound with moments on an open d shell can be several times too narrow.", "r²SCAN+rVV10 can choose the wrong magnetic order, or give one to a crystal that really has none."], "caution": "Some of these results are doubtful; see the notes after them.", "values": {"refractive_index_at_long_wavelengths": 3.45, "electronic_permittivity": 13.8, "refractive_index_at_589_nm": 1.41, "refractive_index_at_589_nm_by_polarisation": {"at 6° from a": 0.8, "nearly perpendicular to the ac plane": 1.58, "nearly perpendicular to the ab plane": 1.85}, "birefringence_at_long_wavelengths": 3.38, "birefringence_at_589_nm": 1.043, "abbe_number": null, "onset_of_direct_absorption_at_1_per_μm_eV": 1.1, "onset_above_band_gap_eV": 0.11, "onset_of_direct_absorption_at_10_per_μm_eV": 1.1, "direct_absorption_at_589_nm_per_μm": 26, "efficiency_of_an_ideal_solar_cell_0.5_μm_thick_by_direct_absorption_percent": 28.4}, "structure": {"cell": {"a": 7.215, "b": 14.177, "c": 7.289, "beta": 119.95}, "sites": [["Ag", "4e", 0, 0.1809, 0.25], ["Cu", "4e", 0, 0.6837, 0.25], ["Br", "8f", 0.2368, 0.1936, 0.753], ["Br", "8f", 0.2301, 0.438, 0.7488]], "relaxed_in": "r²SCAN+rVV10", "starting_structure": "a calculated one from the Alexandria database"}, "ground_state": {"method": "r²SCAN+rVV10", "program": "dft", "energy_above_hull_meV_per_atom": 11, "magnetic_order": "antiferromagnetic"}, "notes_on_the_results": {"notes": ["Every transition is moved up by 0.81 eV, which makes the least direct gap 1.10 eV, as in HSE06. The band gap in HSE06 is 0.99 eV, and without phonons nothing is absorbed between the two.", "The transition across r²SCAN+rVV10's least direct gap is weak: its Kane energy 2|p|²/m is 0.12 eV, as a mean over polarisations. No transition at that point up to 3.0 eV higher has a mean Kane energy of 1 eV. But absorption is strong just above that gap, so the transition across the least direct gap doesn't describe the edge.", "The polarisations' onsets lie close together: their spread, from where one reaches 1 per μm to where all do, is 0.02 eV.", "Up to 8 eV, the mean ε₂, smoothed by 0.1 eV, has peaks of 45 at 1.2 eV, 5.8 at 2.9 eV, 1.7 at 4.1 eV and 5.0 at 7.5 eV.", "Light of 589 nm lies above the direct gap, so the index there is the real part of a complex one, which we haven't tested and which can change fast with the wavelength. The mean index rises by 0.7840 from 656 to 486 nm, for an Abbe number of 0.5, which doesn't count, since the crystal absorbs at or near those wavelengths.", "The mean indices, the absorption, its onsets and the efficiency are from n and k averaged over the three principal polarisations, whose permittivities are the eigenvalues of the complex tensor. The electronic permittivity is the mean of those eigenvalues in the static limit, and so needn't be the mean index squared. At 589 nm the three polarisations have indices of 0.81, 1.56 and 1.85, and coefficients 4πk/λ of 58, 17 and 1.5 per μm. Where the polarisations differ much, a real film or powder can be far from their mean, depending on its grains' size and orientation. For the first polarisation, ε₁ is negative, and a flat face would reflect 70% of the light, so the coefficient says how fast light dies away inside the crystal, and not how much of a beam is absorbed. Strong transitions at lower photon energies push at least one polarisation's ε₁ near or below zero there. Local fields and those transitions' lifetimes would move and weaken that resonance, so the values at this wavelength are only rough.", "Sunlight (AM1.5G) offers 49.0 mA/cm² above the band gap of 0.99 eV, of which a film 500 nm thick on a mirror, with no reflection at its front, absorbs 44.3 by direct transitions. With only the radiative loss of a perfect absorber with that gap, a film's efficiency would be 28.4%. That is as uncertain as the absorption near the edge.", "The shift exceeds the gap that it corrects, so the strength of the absorption near the edge is uncertain. Where that absorption is strong, the index is uncertain too, even at long wavelengths. In a magnet one shift for all transitions is crude, and those within an ion's own shell, which colour many such crystals, are missing. Its magnetic order, with its orbitals, has less symmetry than the given structure, and so adds to any difference between polarisations. Domains, or warmth, would average that part out. Local fields would lower the index and the absorption most for light polarised perpendicular to its layers. In our tests on four layered semiconductors, that index less the one within the layers was 0.2 to 0.6 too high, so a large birefringence may be half the real one, and a small one many times too small or of the wrong sign.", "The remaining notes are on the crystal's structure and ground state.", "In its magnetic order, a distortion strains the crystal by up to 0.8% and shifts atoms by up to 0.03 Å, which is averaged out in the structure that is given."]}, "run_times": {"this_property": ["HSE06 single point with band energies, 2 runs (24 atoms, 18 k-points, bands at 10 k-points, spin-polarised): 87 s to 1.8 min each on 32 vCPUs (Intel Xeon).", "PBEsol+U single point, 2 runs (24 atoms, 4 k-points, spin-polarised): 7 to 12 s each on 4 vCPUs.", "PBEsol+U search for the lowest filling of the orbitals (24 atoms, 4 k-points, spin-polarised, light settings): 21 s on 4 vCPUs (Intel Xeon).", "r²SCAN+rVV10 single point with independent-particle optics (24 atoms, 168 k-points, 248 bands, k·p interpolation between the k-points, spin-polarised): 6.2 min on 16 vCPUs (Intel Xeon).", "r²SCAN+rVV10 single point with independent-particle optics (24 atoms, 168 k-points, 1 k-point for the optics, 31 empty bands, spin-polarised): 3.3 min on 16 vCPUs (Intel Xeon).", "Together these used 4.3 vCPU-hours."]}}